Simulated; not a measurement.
{"formula": "PrPdCd", "space_group": "P-62m", "property": "relaxed structure and formation energy", "method": {"name": "r²SCAN", "program": "our DFT code", "known_error": "On compounds of trivalent lanthanides with 4f in the core in our tests, it missed measured volumes by 1.5% and five formation enthalpies by 0.1 eV per atom on average. Its competing phases and elements may have used one too. Put on one zero, their energies agreed within 0.13 meV per atom in nine of ten, but about one magnetic run in fifty ended in another state."}, "notes": ["A learned potential took the relaxation's first steps, and DFT finished it. No distortion of lower symmetry was looked for, except any that an order of spins or orbitals brings, so the crystal may be unstable against one.", "The hull is built from a list of measured and predicted phases of these elements, in the same method. Most of those were relaxed by a learned potential and then loosely by DFT, which in a few left the potential's cell as it was.", "The states at the Fermi level are averaged over about 0.1 eV.", "A label such as Pd1 counts that element's sites, in the structure's order.", "Our list of phases has no other structure of this formula, so none was compared.", "Pr is calculated as trivalent, with its 4f electrons held in the core, so their moment and levels are left out. Its PAW file is pslibrary's, regenerated with an added f projector that was set by agreement with VASP.", "Holding 4f in the core leaves false steps in formation energy from one lanthanide to the next. The energy above the hull mostly cancels these steps. A frozen 4f shell overstates the lanthanides' contraction. In our r²SCAN tests against measured cells, insulators' volumes were typically 2% too large with Pr or Nd and 1 to 2% too small with Dy to Tm, against 0.5% too large with Y, La or Lu."], "structure": {"cell": {"a": 7.726, "c": 4.051}, "sites": [["Pr", "3f", 0.4082, 0, 0], ["Pd", "1a", 0, 0, 0], ["Pd", "2d", "1/3", "2/3", 0.5], ["Cd", "3g", 0.7504, 0, 0.5]], "relaxed_in": "r²SCAN", "before_relaxation": {"source": "a measured one from the Crystallography Open Database", "space_group": "P-62m", "cell": {"a": 7.662, "c": 4.029}, "sites": [["Pr", "3f", 0.41, 0, 0], ["Pd", "1a", 0, 0, 0], ["Pd", "2d", "1/3", "2/3", 0.5], ["Cd", "3g", 0.75, 0, 0.5]]}}, "values": {"formation_energy_eV_per_atom": -0.704, "energy_above_hull_meV_per_atom": 0, "band_gap_eV": 0.0, "states_at_fermi_level_per_eV_per_atom": 0.68, "unenhanced_sommerfeld_coefficient_mJ_per_K2_per_mol_of_atoms": 1.6, "density_g_per_cm3": 8.56, "volume_Å3_per_atom": 23.27, "magnetic_order_without_4f_moments": "none", "dimensions_of_bonding": 3, "is_polar": false, "nearest_neighbours_Å": {"Pd–Cd": 2.8, "Pr–Pd": 3.09}, "neighbours": {"Pr": "5 Pd (4 at 3.09 and 1 at 3.15 Å) and 6 Cd (2 at 3.33 and 4 at 3.42 Å)", "Pd1": "6 Cd at 2.80 Å and 3 Pr at 3.15 Å", "Pd2": "3 Cd at 2.95 Å and 6 Pr at 3.09 Å", "Cd": "4 Pd (2 at 2.80 and 2 at 2.95 Å), 6 Pr (2 at 3.33 and 4 at 3.42 Å) and 2 Cd at 3.34 Å"}, "lowest_mixture_of_other_formulas": [{"formula": "Pr2Pd2Cd", "space_group": "P4/mbm", "share_of_atoms": 0.556, "formation_energy_eV_per_atom": -0.757, "structure_is_from": "the Materials Project"}, {"formula": "PrPdCd2", "space_group": "Cmcm", "share_of_atoms": 0.444, "formation_energy_eV_per_atom": -0.601, "structure_is_by_analogy": true}], "energy_above_that_mixture_meV_per_atom": -16}, "measured": ["Measured at an unlisted temperature: a = 7.662 Å and c = 4.029 Å (Iandelli, Journal of Alloys and Compounds 182, 87, 1992; COD 1527551). The relaxed volume is 2.2% larger. In the measured cell, the relaxed fractional coordinates put every atom within 0.02 Å of its measured place.", "Measured: volume 22.76 Å³/atom (diffraction)."], "notes_on_the_results": {"notes": ["The formation energy is relative to double hcp Pr, fcc Pd (ferromagnetic in r²SCAN, unlike the real metal; the moments lower it by about 10 meV per atom) and hcp Cd.", "The relaxed crystal is itself among the listed phases, one from the Materials Project, and the Materials Project or the COD lists a sample in its space group.", "No lower state came from starting with parallel or opposed spins."]}, "run_times": {"relaxation_and_ground_state": ["The learned potential PET-OMat, first guess at the structure, which DFT may not use (9 atoms): 8 s on 4 vCPUs (Intel Xeon).", "Our DFT code, r²SCAN single point, 10 runs (9 atoms): from 11 s (225 k-points, light settings) to 60 s (225 k-points, spin-polarised, light settings) on 4 vCPUs (AMD EPYC), summing to 4.6 min.", "Our DFT code, r²SCAN single point, 4 runs (18 atoms, spin-polarised, light settings): from 24 s (5×5×5 k-mesh) to 48 s (162 k-points) on 16 vCPUs (AMD EPYC), summing to 2.5 min.", "Our DFT code, r²SCAN relaxation (9 atoms, 225 k-points, 5 steps): 30 s on 4 vCPUs (AMD EPYC).", "Our DFT code, r²SCAN single point with band energies (9 atoms, 250 k-points, bands at 120 k-points): 14 s on 16 vCPUs (AMD EPYC).", "Together these used 64 vCPU-minutes."]}}